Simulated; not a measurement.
{"formula": "ZrFeAl4", "space_group": "Pmma", "property": "altermagnetism and spin splitting", "method": {"name": "r²SCAN", "program": "dft", "known_error": "Its classing of a given order agreed with a second analysis for all 137 antiferromagnets in our tests, so it is as sure as the calculated order and structure."}, "notes": ["In the calculated order, spins are opposed in all of the Fe–Fe pairs at 3.94 Å and in none at 4.60 Å. The real crystal's pattern can be another.", "The remaining notes are on the crystal's structure and ground state.", "r²SCAN puts the magnetic metals Cr, Fe and Co too low in energy beside many of their compounds, so one that has been made can seem unstable, most of all where that element is among its competing phases.", "r²SCAN can give a metal moments that are too large, or that the real one lacks, and can choose the wrong order."], "values": {"is_altermagnet": false, "largest_spin_moment_within_a_sphere_μB": 1.05}, "structure": {"cell": {"a": 7.437, "b": 3.938, "c": 6.49}, "sites": [["Zr", "2e", 0.25, 0, 0.3841], ["Fe", "2e", 0.25, 0, 0.7913], ["Al", "2a", 0, 0, 0], ["Al", "2f", 0.25, 0.5, 0.0436], ["Al", "4j", 0.0656, 0.5, 0.6864]], "relaxed_in": "r²SCAN", "starting_structure": "a calculated one from the Alexandria database"}, "ground_state": {"method": "r²SCAN", "program": "dft", "energy_above_hull_meV_per_atom": 131, "magnetic_order": "antiferromagnetic"}, "notes_on_the_results": {"notes": ["It isn't an altermagnet, since a translation takes one spin's atoms to the other's, which makes the two spins' bands the same at every k-point. None of the orders that were searched is one."]}}